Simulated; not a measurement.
{"formula": "Zr3NbCo8", "space_group": "R3m", "property": "magnetic ground state among collinear orders", "method": {"name": "r²SCAN", "program": "dft", "known_error": "On metals of V to Ni other than oxides and halides in our tests, it told rightly whether a magnet has a net moment or is an antiferromagnet in 82 of 96, made strong magnets' net moments 14% too large on average, and gave moments to 13 of 22 that have no magnetic order. Its competing phases and elements may have used any of our builds. Put on one zero, their energies agreed within 0.13 meV per atom in nine of ten, but about one magnetic run in fifty ended in another state."}, "notes": ["The moments are spins alone, and a site's is that within a sphere whose radius is about 0.4 of its atom's shortest bond.", "A label such as Zr1 counts that element's sites, in the structure's order.", "The polarisation is averaged over about 0.1 eV.", "Moments that are too large can reverse the polarisation's sign, as they do in iron.", "r²SCAN puts the magnetic metals Cr, Fe and Co too low in energy beside many of their compounds, so one that has been made can seem unstable, most of all where that element is among its competing phases.", "In our tests r²SCAN made most magnetic metals' net moments too large, a few by over half. A weak moment can be several times too large, and even a large one may not be real."], "caution": "Some of these results are doubtful; see the notes after them.", "structure": {"cell": {"a": 4.881, "c": 23.91}, "sites": [["Zr", "3a", 0, 0, 0], ["Zr", "3a", 0, 0, 0.1272], ["Zr", "3a", 0, 0, 0.5068], ["Nb", "3a", 0, 0, 0.6311], ["Co", "3a", 0, 0, 0.3152], ["Co", "3a", 0, 0, 0.8157], ["Co", "9b", 0.1666, 0.8334, 0.8992], ["Co", "9b", 0.1669, 0.8331, 0.3987]], "relaxed_in": "r²SCAN", "starting_structure": "a calculated one, made by putting other elements into a structure from the Materials Project or the Crystallography Open Database and relaxing it with the learned potential PET-OMat"}, "values": {"magnetic_order": "ferromagnetic", "kind_of_order_is_decided_in_this_method": true, "net_moment_μB_per_formula_unit": 9.48, "magnetisation_T": 0.67, "site_moments_μB": {"Zr1": -0.17, "Zr2": -0.37, "Zr3": -0.27, "Nb": 0.15, "Co1": 1.5, "Co2": 1.36, "Co3": 1.44, "Co4": 1.44}, "spin_polarisation_at_fermi_level_percent": 32, "list_of_orders": [{"order": "parallel spins", "energy_meV_per_magnetic_atom": 0}, {"order": "spins opposed in all of the Co1–Co3 pairs at 2.43 Å, none of the Co2–Co3 pairs at 2.44 Å, none of the Co2–Co4 pairs at 2.44 Å and none of the Co1–Co4 pairs at 2.45 Å", "energy_meV_per_magnetic_atom": 12.3}, {"order": "spins opposed in none of the Co1–Co3 pairs at 2.43 Å, none of the Co2–Co3 pairs at 2.44 Å, none of the Co2–Co4 pairs at 2.44 Å and all of the Co1–Co4 pairs at 2.45 Å", "energy_meV_per_magnetic_atom": 26}]}, "ground_state": {"method": "r²SCAN", "program": "dft", "energy_above_hull_meV_per_atom": 58}, "notes_on_the_results": {"notes": ["By their coarse meshes of k-points, the list's energies can be several meV off.", "The opposed moments on Zr are too small to count in the order's name, and over 0.5 μB they would make it ferrimagnetic.", "This is the lowest state found from 21 collinear starts. The list's distances and energies, per Co, are from rougher runs with fewer k-points, on the structure relaxed from parallel spins. With the two compared states relaxed and with the full k-points, the best other state lies 9.8 meV per Co higher. The best other state turns over less often than the simplest orders do, as with two layers up and two down, or unevenly, as with one spin in four. Against parallel spins, the lowest of the simplest lies at +30 meV per Co with the full k-points. The list leaves out further states, from +28 up."]}}